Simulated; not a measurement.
{"material": "amorphous Mg₀.₇Hf₀.₃O₁.₃ on 4H-SiC", "family": "amorphous insulators on GaN and silicon carbide", "design": {"channel": "4H-SiC", "host": "Mg", "guest": "Hf", "share": 0.3, "nitrogen": 0}, "what": "one periodic stack of amorphous Mg₀.₇Hf₀.₃O₁.₃ and 4H-SiC(0001), with two interfaces", "formula": "Hf14Mg33C120H24O73Si120", "method": "Quenched from the melt with the learned potential PET-MAD, and partly relaxed in r²SCAN with the channel's inner planes held. The barriers use this stack's line-up, HSE06 edges for the channel, and dielectric-dependent PBE0 edges for the vibrating glass. The channel is two mirrored halves, whose backs are capped with hydrogen and face each other across a gap.", "check_against_measurements": {"summary": "Barriers for holes were compared with 18 photoemission values from three groups, mostly of simple oxides on GaN. A change of insulator within one group's values was 0.63 eV off, against 1.03 eV for predicting no change, but among the metal oxides alone it was hardly better than predicting no change. Barriers for electrons failed the same check (1.6 eV off, no better than no change), and oxynitrides, the interface's own dipole and the other properties are unchecked.", "properties": {"barrier for holes": {"bar": "missed, with an error in a change of 0.63 eV, where 0.5 was allowed and predicting no change gives 1.03", "least_change_taken_as_resolved": "0.65 eV"}}, "failed": {"barrier for electrons": "an error in a change of 1.63 eV, against a bar of 0.50 and 1.60 for predicting no change"}}, "known_limit": "Against 12 measured cases on GaN and SiC, ten of this method's conduction edges were within about 0.8 eV, as often high as low. MgO's was about 3 eV too low, and that of an oxide of Al and Ti 1.5 eV too high. So a change in the barrier for electrons between insulators was no better than predicting none.", "caveats": ["By our own rule, a cell is partly crystallised if its cations' strongest Bragg peak is over half a perfect crystal's. Glassy ones have 0.15 to 0.4 of it, and some lie between.", "The hybrid's gaps of these glasses can miss those of real films by about 2 eV either way. Silica's is 9.9 eV against a measured 8.9 (Afanas'ev and Stesmans, 2000), and MgO's barriers on GaN are 2.3 eV for holes and 0.1 for electrons, against a measured 1.2 and 2.8 (Supardan and colleagues, 2019)."], "why_null": "On GaN, this method put the conduction edge about 3 eV too low for MgO, and 1.5 eV too high for an oxide of Al and Ti, so it gives no barrier for electrons for insulators like those.", "quench_ps": 14.1, "partly_crystallised": false, "strongest_bragg_peak_of_the_cations": 0.316, "barriers_ev": {"electrons": null, "holes": 2.438}, "r2scan_gap_at_one_k_point_ev": 2.284, "largest_force_left_ev_angstrom": 0.065, "structure_from_learned_potential": {"lattice_angstrom": [[9.228, 5.328, 0.0], [-9.228, 5.328, 0.0], [0.0, 0.0, 43.355]], "sites_fractional": [["Si", 0.0016, 0.5, 0.6332], ["Si", 0.168, 0.8362, 0.6336], ["Si", 0.9992, 0.9985, 0.6332], ["Si", 0.1658, 0.3332, 0.6339], ["Si", 0.3355, 0.6682, 0.6325], ["Si", 0.3327, 0.1675, 0.6323], ["Si", 0.5004, 0.4998, 0.6316], ["Si", 0.6683, 0.8319, 0.6323], ["Si", 0.5003, 0.9995, 0.6334], ["Si", 0.6672, 0.3306, 0.6316], ["Si", 0.8355, 0.6647, 0.6322], ["Si", 0.8326, 0.1657, 0.632], ["C", 0.1686, 0.6691, 0.6187], ["C", 0.3337, 0.0011, 0.6183], ["C", 0.1654, 0.1662, 0.6187], ["C", 0.3332, 0.4999, 0.6183], ["C", 0.5021, 0.8336, 0.6183], ["C", 0.4995, 0.3329, 0.6177], ["C", 0.6684, 0.6654, 0.6178], ["C", 0.834, 0.9988, 0.6182], ["C", 0.6661, 0.1643, 0.6176], ["C", 0.8346, 0.4989, 0.6179], ["C", 0.0007, 0.8331, 0.6183], ["C", 0.0006, 0.3332, 0.6184], ["Si", 0.167, 0.6674, 0.5746], ["Si", 0.3332, 0.0001, 0.5744], ["Si", 0.1662, 0.1666, 0.5745], ["Si", 0.333, 0.4999, 0.5743], ["Si", 0.5003, 0.8335, 0.5743], ["Si", 0.4996, 0.3331, 0.574], ["Si", 0.667, 0.6664, 0.574], ["Si", 0.8335, 0.9997, 0.5742], ["Si", 0.6664, 0.166, 0.5741], ["Si", 0.8337, 0.4999, 0.5742], ["Si", 0.0003, 0.8333, 0.5743], ["Si", 0.0002, 0.3335, 0.5745], ["C", 0.1667, 0.5, 0.5596], ["C", 0.3333, 0.8333, 0.5596], ["C", 0.1667, 1.0, 0.5596], ["C", 0.3333, 0.3333, 0.5596], ["C", 0.5, 0.6667, 0.5596], ["C", 0.5, 0.1667, 0.5596], ["C", 0.6667, 0.5, 0.5596], ["C", 0.8333, 0.8333, 0.5596], ["C", 0.6667, 1.0, 0.5596], ["C", 0.8333, 0.3333, 0.5596], ["C", 0.0, 0.6667, 0.5596], ["C", 0.0, 0.1667, 0.5596], ["Si", 0.1667, 0.5, 0.5159], ["Si", 0.3333, 0.8333, 0.5159], ["Si", 0.1667, 1.0, 0.5159], ["Si", 0.3333, 0.3333, 0.5159], ["Si", 0.5, 0.6667, 0.5159], ["Si", 0.5, 0.1667, 0.5159], ["Si", 0.6667, 0.5, 0.5159], ["Si", 0.8333, 0.8333, 0.5159], ["Si", 0.6667, 1.0, 0.5159], ["Si", 0.8333, 0.3333, 0.5159], ["Si", 0.0, 0.6667, 0.5159], ["Si", 0.0, 0.1667, 0.5159], ["C", 0.1667, 0.6667, 0.5014], ["C", 0.3333, 0.0, 0.5014], ["C", 0.1667, 0.1667, 0.5014], ["C", 0.3333, 0.5, 0.5014], ["C", 0.5, 0.8333, 0.5014], ["C", 0.5, 0.3333, 0.5014], ["C", 0.6667, 0.6667, 0.5014], ["C", 0.8333, 0.0, 0.5014], ["C", 0.6667, 0.1667, 0.5014], ["C", 0.8333, 0.5, 0.5014], ["C", 0.0, 0.8333, 0.5014], ["C", 0.0, 0.3333, 0.5014], ["Si", 0.1667, 0.6667, 0.4579], ["Si", 0.3333, 0.0, 0.4579], ["Si", 0.1667, 0.1667, 0.4579], ["Si", 0.3333, 0.5, 0.4579], ["Si", 0.5, 0.8333, 0.4579], ["Si", 0.5, 0.3333, 0.4579], ["Si", 0.6667, 0.6667, 0.4579], ["Si", 0.8333, 0.0, 0.4579], ["Si", 0.6667, 0.1667, 0.4579], ["Si", 0.8333, 0.5, 0.4579], ["Si", 0.0, 0.8333, 0.4579], ["Si", 0.0, 0.3333, 0.4579], ["C", 1.0, 0.5, 0.4435], ["C", 0.1667, 0.8333, 0.4435], ["C", 0.0, 0.0, 0.4435], ["C", 0.1667, 0.3333, 0.4435], ["C", 0.3333, 0.6667, 0.4435], ["C", 0.3333, 0.1667, 0.4435], ["C", 0.5, 0.5, 0.4435], ["C", 0.6667, 0.8333, 0.4435], ["C", 0.5, 1.0, 0.4435], ["C", 0.6667, 0.3333, 0.4435], ["C", 0.8333, 0.6667, 0.4435], ["C", 0.8333, 0.1667, 0.4435], ["Si", 1.0, 0.5, 0.3998], ["Si", 0.1667, 0.8333, 0.3998], ["Si", 0.0, 0.0, 0.3998], ["Si", 0.1667, 0.3333, 0.3998], ["Si", 0.3333, 0.6667, 0.3998], ["Si", 0.3333, 0.1667, 0.3998], ["Si", 0.5, 0.5, 0.3998], ["Si", 0.6667, 0.8333, 0.3998], ["Si", 0.5, 1.0, 0.3998], ["Si", 0.6667, 0.3333, 0.3998], ["Si", 0.8333, 0.6667, 0.3998], ["Si", 0.8333, 0.1667, 0.3998], ["C", 0.1667, 0.6667, 0.3852], ["C", 0.3333, 0.0, 0.3852], ["C", 0.1667, 0.1667, 0.3852], ["C", 0.3333, 0.5, 0.3852], ["C", 0.5, 0.8333, 0.3852], ["C", 0.5, 0.3333, 0.3852], ["C", 0.6667, 0.6667, 0.3852], ["C", 0.8333, 0.0, 0.3852], ["C", 0.6667, 0.1667, 0.3852], ["C", 0.8333, 0.5, 0.3852], ["C", 0.0, 0.8333, 0.3852], ["C", 0.0, 0.3333, 0.3852], ["H", 0.1667, 0.6667, 0.3606], ["H", 0.3333, 0.0, 0.3606], ["H", 0.1667, 0.1667, 0.3606], ["H", 0.3333, 0.5, 0.3606], ["H", 0.5, 0.8333, 0.3606], ["H", 0.5, 0.3333, 0.3606], ["H", 0.6667, 0.6667, 0.3606], ["H", 0.8333, 0.0, 0.3606], ["H", 0.6667, 0.1667, 0.3606], ["H", 0.8333, 0.5, 0.3606], ["H", 0.0, 0.8333, 0.3606], ["H", 0.0, 0.3333, 0.3606], ["Si", 0.0019, 0.5044, 0.0012], ["Si", 0.1672, 0.8354, 0.9994], ["Si", 0.9987, 0.0014, 0.0], ["Si", 0.1674, 0.3342, 0.0006], ["Si", 0.334, 0.6684, 0.0004], ["Si", 0.3323, 0.1666, 0.9991], ["Si", 0.501, 0.5011, 0.0011], ["Si", 0.6655, 0.8357, 0.0003], ["Si", 0.4986, 0.0025, 0.9995], ["Si", 0.6672, 0.335, 0.0001], ["Si", 0.836, 0.6717, 0.9998], ["Si", 0.8326, 0.1684, 0.0012], ["C", 0.1685, 0.6698, 0.0146], ["C", 0.3329, 0.0012, 0.0143], ["C", 0.1658, 0.1675, 0.0142], ["C", 0.3336, 0.5012, 0.0144], ["C", 0.4992, 0.8354, 0.0142], ["C", 0.4996, 0.3337, 0.0143], ["C", 0.6674, 0.6692, 0.0142], ["C", 0.8329, 0.0015, 0.0146], ["C", 0.6661, 0.1678, 0.0144], ["C", 0.8339, 0.503, 0.0143], ["C", 0.0015, 0.8366, 0.0142], ["C", 0.0006, 0.3351, 0.0145], ["Si", 0.1672, 0.6676, 0.0582], ["Si", 0.3332, 0.0002, 0.0579], ["Si", 0.1665, 0.1666, 0.058], ["Si", 0.3333, 0.5001, 0.0583], ["Si", 0.4997, 0.8338, 0.0581], ["Si", 0.4998, 0.3331, 0.058], ["Si", 0.6669, 0.6671, 0.0581], ["Si", 0.8333, 0.0001, 0.0583], ["Si", 0.6663, 0.1667, 0.0581], ["Si", 0.8333, 0.5006, 0.0581], ["Si", 0.0005, 0.834, 0.058], ["Si", 0.0001, 0.3335, 0.0583], ["C", 0.1667, 0.5, 0.0725], ["C", 0.3333, 0.8333, 0.0725], ["C", 0.1667, 1.0, 0.0725], ["C", 0.3333, 0.3333, 0.0725], ["C", 0.5, 0.6667, 0.0725], ["C", 0.5, 0.1667, 0.0725], ["C", 0.6667, 0.5, 0.0725], ["C", 0.8333, 0.8333, 0.0725], ["C", 0.6667, 1.0, 0.0725], ["C", 0.8333, 0.3333, 0.0725], ["C", 0.0, 0.6667, 0.0725], ["C", 0.0, 0.1667, 0.0725], ["Si", 0.1667, 0.5, 0.1162], ["Si", 0.3333, 0.8333, 0.1162], ["Si", 0.1667, 1.0, 0.1162], ["Si", 0.3333, 0.3333, 0.1162], ["Si", 0.5, 0.6667, 0.1162], ["Si", 0.5, 0.1667, 0.1162], ["Si", 0.6667, 0.5, 0.1162], ["Si", 0.8333, 0.8333, 0.1162], ["Si", 0.6667, 1.0, 0.1162], ["Si", 0.8333, 0.3333, 0.1162], ["Si", 0.0, 0.6667, 0.1162], ["Si", 0.0, 0.1667, 0.1162], ["C", 0.1667, 0.6667, 0.1307], ["C", 0.3333, 0.0, 0.1307], ["C", 0.1667, 0.1667, 0.1307], ["C", 0.3333, 0.5, 0.1307], ["C", 0.5, 0.8333, 0.1307], ["C", 0.5, 0.3333, 0.1307], ["C", 0.6667, 0.6667, 0.1307], ["C", 0.8333, 0.0, 0.1307], ["C", 0.6667, 0.1667, 0.1307], ["C", 0.8333, 0.5, 0.1307], ["C", 0.0, 0.8333, 0.1307], ["C", 0.0, 0.3333, 0.1307], ["Si", 0.1667, 0.6667, 0.1742], ["Si", 0.3333, 0.0, 0.1742], ["Si", 0.1667, 0.1667, 0.1742], ["Si", 0.3333, 0.5, 0.1742], ["Si", 0.5, 0.8333, 0.1742], ["Si", 0.5, 0.3333, 0.1742], ["Si", 0.6667, 0.6667, 0.1742], ["Si", 0.8333, 0.0, 0.1742], ["Si", 0.6667, 0.1667, 0.1742], ["Si", 0.8333, 0.5, 0.1742], ["Si", 0.0, 0.8333, 0.1742], ["Si", 0.0, 0.3333, 0.1742], ["C", 1.0, 0.5, 0.1886], ["C", 0.1667, 0.8333, 0.1886], ["C", 0.0, 0.0, 0.1886], ["C", 0.1667, 0.3333, 0.1886], ["C", 0.3333, 0.6667, 0.1886], ["C", 0.3333, 0.1667, 0.1886], ["C", 0.5, 0.5, 0.1886], ["C", 0.6667, 0.8333, 0.1886], ["C", 0.5, 1.0, 0.1886], ["C", 0.6667, 0.3333, 0.1886], ["C", 0.8333, 0.6667, 0.1886], ["C", 0.8333, 0.1667, 0.1886], ["Si", 1.0, 0.5, 0.2323], ["Si", 0.1667, 0.8333, 0.2323], ["Si", 0.0, 0.0, 0.2323], ["Si", 0.1667, 0.3333, 0.2323], ["Si", 0.3333, 0.6667, 0.2323], ["Si", 0.3333, 0.1667, 0.2323], ["Si", 0.5, 0.5, 0.2323], ["Si", 0.6667, 0.8333, 0.2323], ["Si", 0.5, 1.0, 0.2323], ["Si", 0.6667, 0.3333, 0.2323], ["Si", 0.8333, 0.6667, 0.2323], ["Si", 0.8333, 0.1667, 0.2323], ["C", 0.1667, 0.6667, 0.2468], ["C", 0.3333, 0.0, 0.2468], ["C", 0.1667, 0.1667, 0.2468], ["C", 0.3333, 0.5, 0.2468], ["C", 0.5, 0.8333, 0.2468], ["C", 0.5, 0.3333, 0.2468], ["C", 0.6667, 0.6667, 0.2468], ["C", 0.8333, 0.0, 0.2468], ["C", 0.6667, 0.1667, 0.2468], ["C", 0.8333, 0.5, 0.2468], ["C", 0.0, 0.8333, 0.2468], ["C", 0.0, 0.3333, 0.2468], ["H", 0.1667, 0.6667, 0.2715], ["H", 0.3333, 0.0, 0.2715], ["H", 0.1667, 0.1667, 0.2715], ["H", 0.3333, 0.5, 0.2715], ["H", 0.5, 0.8333, 0.2715], ["H", 0.5, 0.3333, 0.2715], ["H", 0.6667, 0.6667, 0.2715], ["H", 0.8333, 0.0, 0.2715], ["H", 0.6667, 0.1667, 0.2715], ["H", 0.8333, 0.5, 0.2715], ["H", 0.0, 0.8333, 0.2715], ["H", 0.0, 0.3333, 0.2715], ["O", 0.0398, 0.1602, 0.8519], ["Mg", 0.3402, 0.352, 0.6959], ["Mg", 0.1904, 0.827, 0.8753], ["Mg", 0.5183, 0.3249, 0.8129], ["Mg", 0.0055, 0.6591, 0.6959], ["O", 0.4915, 0.9975, 0.6709], ["O", 0.5098, 0.7339, 0.7835], ["O", 0.8511, 0.8615, 0.9015], ["Mg", 0.9219, 0.1272, 0.8132], ["O", 0.5411, 0.4986, 0.793], ["O", 0.1713, 0.3383, 0.6718], ["Mg", 0.5099, 0.1671, 0.6932], ["O", 0.9293, 0.3912, 0.8497], ["O", 0.5741, 0.7293, 0.8446], ["Mg", 0.6741, 0.7176, 0.8065], ["Hf", 0.8759, 0.13, 0.7111], ["Hf", 0.8796, 0.5334, 0.8719], ["O", 0.1683, 0.6658, 0.7237], ["O", 0.8349, 0.1727, 0.9625], ["Mg", 0.4928, 0.8419, 0.9351], ["O", 0.9653, 0.5526, 0.7855], ["O", 0.6648, 0.8482, 0.9623], ["O", 0.2592, 0.5238, 0.8448], ["O", 0.321, 0.1569, 0.9618], ["O", 0.7688, 0.9158, 0.7307], ["Hf", 0.3074, 0.9234, 0.8086], ["O", 0.3641, 0.3024, 0.8454], ["O", 0.3383, 0.6664, 0.9619], ["O", 0.0708, 0.1225, 0.7875], ["O", 0.3342, 0.5116, 0.7217], ["O", 0.2148, 0.4613, 0.7838], ["Mg", 0.2037, 0.1298, 0.8197], ["O", 0.9966, 0.9907, 0.6717], ["Mg", 0.7452, 0.2659, 0.8221], ["O", 0.8174, 0.7136, 0.7792], ["O", 0.0986, 0.8778, 0.7857], ["O", 0.4919, 0.6749, 0.9067], ["O", 0.0104, 0.5079, 0.6706], ["Mg", 0.1717, 0.161, 0.935], ["Mg", 0.3939, 0.5477, 0.8088], ["Mg", 0.6852, 0.6952, 0.8776], ["O", 0.0695, 0.6607, 0.8444], ["Mg", 0.3075, 0.6418, 0.7554], ["Hf", 0.494, 0.3151, 0.8818], ["Hf", 0.3575, 0.5099, 0.9321], ["O", 0.2395, 0.7276, 0.7901], ["Mg", 0.6777, 0.4856, 0.6922], ["O", 0.6814, 0.3426, 0.7828], ["O", 0.9894, 0.0002, 0.9615], ["Mg", 0.1574, 0.2893, 0.7545], ["O", 0.3424, 0.0163, 0.7219], ["O", 0.1772, 0.9612, 0.8447], ["Mg", 0.8328, 0.815, 0.6966], ["Mg", 0.3267, 0.0042, 0.9337], ["O", 0.6705, 0.8188, 0.6705], ["O", 0.0099, 0.671, 0.9047], ["O", 0.9173, 0.2946, 0.7959], ["Hf", 0.674, 0.5147, 0.7566], ["O", 0.2758, 0.2198, 0.7309], ["O", 0.1552, 0.9928, 0.9101], ["O", 0.0086, 0.8371, 0.7255], ["O", 0.3239, 0.3375, 0.9057], ["Mg", 0.0811, 0.7221, 0.7565], ["Mg", 0.1533, 0.4922, 0.6975], ["Hf", 0.9942, 0.3498, 0.9343], ["Mg", 0.9574, 0.7123, 0.8131], ["O", 0.6574, 0.6326, 0.7206], ["O", 0.1667, 0.8439, 0.6721], ["O", 0.6369, 0.331, 0.8496], ["O", 0.5033, 0.5021, 0.6704], ["O", 0.8169, 0.6592, 0.8481], ["O", 0.497, 0.0063, 0.9615], ["Mg", 0.2184, 0.343, 0.8657], ["Mg", 0.1682, 0.6762, 0.9338], ["O", 0.025, 0.0854, 0.7283], ["O", 0.669, 0.3375, 0.9624], ["O", 0.5585, 0.3408, 0.7263], ["O", 0.8296, 0.1592, 0.6696], ["O", 0.988, 0.1733, 0.9125], ["Mg", 0.8801, 0.2072, 0.8738], ["Mg", 0.0407, 0.9926, 0.8747], ["O", 0.5034, 0.503, 0.9626], ["O", 0.3308, 0.173, 0.6711], ["O", 0.4693, 0.8118, 0.7268], ["O", 0.4946, 0.1527, 0.9041], ["Hf", 0.949, 0.931, 0.764], ["O", 0.3319, 0.8333, 0.9081], ["Mg", 0.5848, 0.9054, 0.8246], ["O", 0.1747, 0.4985, 0.9129], ["Hf", 0.8591, 0.3634, 0.7567], ["O", 0.8474, 0.5205, 0.7308], ["O", 0.399, 0.8806, 0.8477], ["O", 0.0072, 0.3318, 0.7299], ["Hf", 0.8196, 0.9846, 0.9313], ["O", 0.5191, 0.9942, 0.7913], ["Hf", 0.5075, 0.6755, 0.7005], ["Mg", 0.6556, 0.1814, 0.9351], ["Mg", 0.3916, 0.699, 0.8689], ["O", 0.7776, 0.9429, 0.7937], ["O", 0.7144, 0.0909, 0.8467], ["Hf", 0.169, 0.0316, 0.7045], ["O", 0.8389, 0.6604, 0.6708], ["O", 0.8375, 0.332, 0.9072], ["O", 0.6638, 0.0114, 0.9117], ["O", 0.1642, 0.8305, 0.9614], ["Hf", 0.0909, 0.5093, 0.8147], ["Mg", 0.6798, 0.5082, 0.9432], ["Mg", 0.3314, 0.8433, 0.6986], ["O", 0.367, 0.1355, 0.7958], ["Hf", 0.6148, 0.9259, 0.7599], ["O", 0.6597, 0.3251, 0.6689], ["Mg", 0.5428, 0.027, 0.8777], ["Mg", 0.4133, 0.178, 0.7519], ["O", 0.015, 0.5084, 0.9633], ["Mg", 0.9952, 0.8182, 0.9329], ["O", 0.6571, 0.5039, 0.8988], ["O", 0.8378, 0.6774, 0.9621], ["O", 0.7308, 0.1449, 0.7399], ["O", 0.3438, 0.6723, 0.671], ["O", 0.1709, 0.3361, 0.9619]]}, "structure_after_r2scan": {"lattice_angstrom": [[9.228, 5.328, 0.0], [-9.228, 5.328, 0.0], [0.0, 0.0, 43.355]], "sites_fractional": [["Si", 0.001, 0.4995, 0.633], ["Si", 0.1668, 0.8353, 0.6332], ["Si", 0.9985, 0.9978, 0.6327], ["Si", 0.1656, 0.3329, 0.6336], ["Si", 0.3349, 0.6676, 0.6322], ["Si", 0.3318, 0.1668, 0.632], ["Si", 0.4999, 0.4996, 0.6315], ["Si", 0.6674, 0.8313, 0.6318], ["Si", 0.4995, 0.999, 0.633], ["Si", 0.6664, 0.33, 0.6315], ["Si", 0.8347, 0.6642, 0.632], ["Si", 0.8324, 0.1653, 0.6318], ["C", 0.168, 0.6685, 0.6185], ["C", 0.333, 0.0005, 0.6181], ["C", 0.1648, 0.1658, 0.6185], ["C", 0.3328, 0.4996, 0.6181], ["C", 0.5013, 0.8333, 0.6181], ["C", 0.499, 0.3326, 0.6176], ["C", 0.6678, 0.665, 0.6176], ["C", 0.8333, 0.9985, 0.618], ["C", 0.6659, 0.1641, 0.6175], ["C", 0.8338, 0.4982, 0.6178], ["C", 0.9998, 0.8325, 0.618], ["C", 0.0001, 0.3328, 0.6182], ["Si", 0.167, 0.6672, 0.5746], ["Si", 0.3331, 0.9999, 0.5744], ["Si", 0.166, 0.1664, 0.5745], ["Si", 0.3329, 0.4998, 0.5743], ["Si", 0.5002, 0.8335, 0.5743], ["Si", 0.4995, 0.333, 0.5741], ["Si", 0.6669, 0.6662, 0.574], ["Si", 0.8333, 0.9996, 0.5742], ["Si", 0.6663, 0.1659, 0.5742], ["Si", 0.8336, 0.4996, 0.5742], ["Si", 0.0001, 0.8331, 0.5743], ["Si", 0.0001, 0.3334, 0.5745], ["C", 0.1667, 0.5, 0.5596], ["C", 0.3333, 0.8333, 0.5596], ["C", 0.1667, 1.0, 0.5596], ["C", 0.3333, 0.3333, 0.5596], ["C", 0.5, 0.6667, 0.5596], ["C", 0.5, 0.1667, 0.5596], ["C", 0.6667, 0.5, 0.5596], ["C", 0.8333, 0.8333, 0.5596], ["C", 0.6667, 1.0, 0.5596], ["C", 0.8333, 0.3333, 0.5596], ["C", 0.0, 0.6667, 0.5596], ["C", 0.0, 0.1667, 0.5596], ["Si", 0.1667, 0.5, 0.5159], ["Si", 0.3333, 0.8333, 0.5159], ["Si", 0.1667, 1.0, 0.5159], ["Si", 0.3333, 0.3333, 0.5159], ["Si", 0.5, 0.6667, 0.5159], ["Si", 0.5, 0.1667, 0.5159], ["Si", 0.6667, 0.5, 0.5159], ["Si", 0.8333, 0.8333, 0.5159], ["Si", 0.6667, 1.0, 0.5159], ["Si", 0.8333, 0.3333, 0.5159], ["Si", 0.0, 0.6667, 0.5159], ["Si", 0.0, 0.1667, 0.5159], ["C", 0.1667, 0.6667, 0.5014], ["C", 0.3333, 0.0, 0.5014], ["C", 0.1667, 0.1667, 0.5014], ["C", 0.3333, 0.5, 0.5014], ["C", 0.5, 0.8333, 0.5014], ["C", 0.5, 0.3333, 0.5014], ["C", 0.6667, 0.6667, 0.5014], ["C", 0.8333, 0.0, 0.5014], ["C", 0.6667, 0.1667, 0.5014], ["C", 0.8333, 0.5, 0.5014], ["C", 0.0, 0.8333, 0.5014], ["C", 0.0, 0.3333, 0.5014], ["Si", 0.1667, 0.6667, 0.4579], ["Si", 0.3333, 0.0, 0.4579], ["Si", 0.1667, 0.1667, 0.4579], ["Si", 0.3333, 0.5, 0.4579], ["Si", 0.5, 0.8333, 0.4579], ["Si", 0.5, 0.3333, 0.4579], ["Si", 0.6667, 0.6667, 0.4579], ["Si", 0.8333, 0.0, 0.4579], ["Si", 0.6667, 0.1667, 0.4579], ["Si", 0.8333, 0.5, 0.4579], ["Si", 0.0, 0.8333, 0.4579], ["Si", 0.0, 0.3333, 0.4579], ["C", 1.0, 0.5, 0.4435], ["C", 0.1667, 0.8333, 0.4435], ["C", 0.0, 0.0, 0.4435], ["C", 0.1667, 0.3333, 0.4435], ["C", 0.3333, 0.6667, 0.4435], ["C", 0.3333, 0.1667, 0.4435], ["C", 0.5, 0.5, 0.4435], ["C", 0.6667, 0.8333, 0.4435], ["C", 0.5, 1.0, 0.4435], ["C", 0.6667, 0.3333, 0.4435], ["C", 0.8333, 0.6667, 0.4435], ["C", 0.8333, 0.1667, 0.4435], ["Si", 1.0, 0.5, 0.3998], ["Si", 0.1667, 0.8333, 0.3998], ["Si", 0.0, 0.0, 0.3998], ["Si", 0.1667, 0.3333, 0.3998], ["Si", 0.3333, 0.6667, 0.3998], ["Si", 0.3333, 0.1667, 0.3998], ["Si", 0.5, 0.5, 0.3998], ["Si", 0.6667, 0.8333, 0.3998], ["Si", 0.5, 1.0, 0.3998], ["Si", 0.6667, 0.3333, 0.3998], ["Si", 0.8333, 0.6667, 0.3998], ["Si", 0.8333, 0.1667, 0.3998], ["C", 0.1667, 0.6667, 0.3852], ["C", 0.3333, 0.0, 0.3852], ["C", 0.1667, 0.1667, 0.3852], ["C", 0.3333, 0.5, 0.3852], ["C", 0.5, 0.8333, 0.3852], ["C", 0.5, 0.3333, 0.3852], ["C", 0.6667, 0.6667, 0.3852], ["C", 0.8333, 0.0, 0.3852], ["C", 0.6667, 0.1667, 0.3852], ["C", 0.8333, 0.5, 0.3852], ["C", 0.0, 0.8333, 0.3852], ["C", 0.0, 0.3333, 0.3852], ["H", 0.1667, 0.6667, 0.3606], ["H", 0.3333, 0.0, 0.3606], ["H", 0.1667, 0.1667, 0.3606], ["H", 0.3333, 0.5, 0.3606], ["H", 0.5, 0.8333, 0.3606], ["H", 0.5, 0.3333, 0.3606], ["H", 0.6667, 0.6667, 0.3606], ["H", 0.8333, 0.0, 0.3606], ["H", 0.6667, 0.1667, 0.3606], ["H", 0.8333, 0.5, 0.3606], ["H", 0.0, 0.8333, 0.3606], ["H", 0.0, 0.3333, 0.3606], ["Si", 0.0014, 0.5028, 0.0008], ["Si", 0.1667, 0.8339, 0.9993], ["Si", 0.9977, 0.9995, 0.9995], ["Si", 0.1671, 0.3325, 0.0003], ["Si", 0.3337, 0.6668, 0.0001], ["Si", 0.3317, 0.1649, 0.9989], ["Si", 0.5009, 0.4996, 0.0004], ["Si", 0.665, 0.8345, 0.9996], ["Si", 0.4979, 0.0006, 0.9993], ["Si", 0.6669, 0.3336, 0.9997], ["Si", 0.8351, 0.6697, 0.9993], ["Si", 0.8318, 0.1667, 0.0007], ["C", 0.1681, 0.6682, 0.0144], ["C", 0.3327, 0.9998, 0.0142], ["C", 0.1652, 0.1658, 0.014], ["C", 0.3335, 0.4999, 0.0141], ["C", 0.499, 0.834, 0.014], ["C", 0.4993, 0.3325, 0.014], ["C", 0.6669, 0.6682, 0.0138], ["C", 0.8323, 0.0002, 0.0142], ["C", 0.6657, 0.1664, 0.0142], ["C", 0.8337, 0.5017, 0.0141], ["C", 0.0007, 0.835, 0.014], ["C", 0.0, 0.3337, 0.0142], ["Si", 0.1672, 0.6673, 0.058], ["Si", 0.3331, 0.9998, 0.0577], ["Si", 0.1663, 0.1662, 0.0578], ["Si", 0.3333, 0.4999, 0.058], ["Si", 0.4996, 0.8335, 0.0578], ["Si", 0.4997, 0.3329, 0.0578], ["Si", 0.6668, 0.667, 0.0578], ["Si", 0.8331, 0.9998, 0.058], ["Si", 0.6661, 0.1665, 0.0579], ["Si", 0.8332, 0.5004, 0.0578], ["Si", 0.0002, 0.8337, 0.0578], ["Si", 0.9999, 0.3331, 0.0581], ["C", 0.1667, 0.5, 0.0725], ["C", 0.3333, 0.8333, 0.0725], ["C", 0.1667, 1.0, 0.0725], ["C", 0.3333, 0.3333, 0.0725], ["C", 0.5, 0.6667, 0.0725], ["C", 0.5, 0.1667, 0.0725], ["C", 0.6667, 0.5, 0.0725], ["C", 0.8333, 0.8333, 0.0725], ["C", 0.6667, 1.0, 0.0725], ["C", 0.8333, 0.3333, 0.0725], ["C", 0.0, 0.6667, 0.0725], ["C", 0.0, 0.1667, 0.0725], ["Si", 0.1667, 0.5, 0.1162], ["Si", 0.3333, 0.8333, 0.1162], ["Si", 0.1667, 1.0, 0.1162], ["Si", 0.3333, 0.3333, 0.1162], ["Si", 0.5, 0.6667, 0.1162], ["Si", 0.5, 0.1667, 0.1162], ["Si", 0.6667, 0.5, 0.1162], ["Si", 0.8333, 0.8333, 0.1162], ["Si", 0.6667, 1.0, 0.1162], ["Si", 0.8333, 0.3333, 0.1162], ["Si", 0.0, 0.6667, 0.1162], ["Si", 0.0, 0.1667, 0.1162], ["C", 0.1667, 0.6667, 0.1307], ["C", 0.3333, 0.0, 0.1307], ["C", 0.1667, 0.1667, 0.1307], ["C", 0.3333, 0.5, 0.1307], ["C", 0.5, 0.8333, 0.1307], ["C", 0.5, 0.3333, 0.1307], ["C", 0.6667, 0.6667, 0.1307], ["C", 0.8333, 0.0, 0.1307], ["C", 0.6667, 0.1667, 0.1307], ["C", 0.8333, 0.5, 0.1307], ["C", 0.0, 0.8333, 0.1307], ["C", 0.0, 0.3333, 0.1307], ["Si", 0.1667, 0.6667, 0.1742], ["Si", 0.3333, 0.0, 0.1742], ["Si", 0.1667, 0.1667, 0.1742], ["Si", 0.3333, 0.5, 0.1742], ["Si", 0.5, 0.8333, 0.1742], ["Si", 0.5, 0.3333, 0.1742], ["Si", 0.6667, 0.6667, 0.1742], ["Si", 0.8333, 0.0, 0.1742], ["Si", 0.6667, 0.1667, 0.1742], ["Si", 0.8333, 0.5, 0.1742], ["Si", 0.0, 0.8333, 0.1742], ["Si", 0.0, 0.3333, 0.1742], ["C", 1.0, 0.5, 0.1886], ["C", 0.1667, 0.8333, 0.1886], ["C", 0.0, 0.0, 0.1886], ["C", 0.1667, 0.3333, 0.1886], ["C", 0.3333, 0.6667, 0.1886], ["C", 0.3333, 0.1667, 0.1886], ["C", 0.5, 0.5, 0.1886], ["C", 0.6667, 0.8333, 0.1886], ["C", 0.5, 1.0, 0.1886], ["C", 0.6667, 0.3333, 0.1886], ["C", 0.8333, 0.6667, 0.1886], ["C", 0.8333, 0.1667, 0.1886], ["Si", 1.0, 0.5, 0.2323], ["Si", 0.1667, 0.8333, 0.2323], ["Si", 0.0, 0.0, 0.2323], ["Si", 0.1667, 0.3333, 0.2323], ["Si", 0.3333, 0.6667, 0.2323], ["Si", 0.3333, 0.1667, 0.2323], ["Si", 0.5, 0.5, 0.2323], ["Si", 0.6667, 0.8333, 0.2323], ["Si", 0.5, 1.0, 0.2323], ["Si", 0.6667, 0.3333, 0.2323], ["Si", 0.8333, 0.6667, 0.2323], ["Si", 0.8333, 0.1667, 0.2323], ["C", 0.1667, 0.6667, 0.2468], ["C", 0.3333, 0.0, 0.2468], ["C", 0.1667, 0.1667, 0.2468], ["C", 0.3333, 0.5, 0.2468], ["C", 0.5, 0.8333, 0.2468], ["C", 0.5, 0.3333, 0.2468], ["C", 0.6667, 0.6667, 0.2468], ["C", 0.8333, 0.0, 0.2468], ["C", 0.6667, 0.1667, 0.2468], ["C", 0.8333, 0.5, 0.2468], ["C", 0.0, 0.8333, 0.2468], ["C", 0.0, 0.3333, 0.2468], ["H", 0.1667, 0.6667, 0.2715], ["H", 0.3333, 0.0, 0.2715], ["H", 0.1667, 0.1667, 0.2715], ["H", 0.3333, 0.5, 0.2715], ["H", 0.5, 0.8333, 0.2715], ["H", 0.5, 0.3333, 0.2715], ["H", 0.6667, 0.6667, 0.2715], ["H", 0.8333, 0.0, 0.2715], ["H", 0.6667, 0.1667, 0.2715], ["H", 0.8333, 0.5, 0.2715], ["H", 0.0, 0.8333, 0.2715], ["H", 0.0, 0.3333, 0.2715], ["O", 0.0479, 0.1692, 0.8514], ["Mg", 0.3409, 0.3531, 0.696], ["Mg", 0.1942, 0.8385, 0.8768], ["Mg", 0.5169, 0.322, 0.8125], ["Mg", 0.0028, 0.6572, 0.6961], ["O", 0.4895, 0.9969, 0.6705], ["O", 0.5088, 0.7342, 0.7827], ["O", 0.8501, 0.8607, 0.9004], ["Mg", 0.9177, 0.1265, 0.8134], ["O", 0.5379, 0.4962, 0.7922], ["O", 0.1721, 0.3383, 0.6714], ["Mg", 0.5067, 0.1655, 0.693], ["O", 0.9251, 0.3958, 0.8482], ["O", 0.5718, 0.7264, 0.8437], ["Mg", 0.6709, 0.7158, 0.8051], ["Hf", 0.8732, 0.1295, 0.7109], ["Hf", 0.8898, 0.5409, 0.8723], ["O", 0.1678, 0.6658, 0.7233], ["O", 0.8327, 0.1698, 0.9619], ["Mg", 0.4917, 0.8411, 0.934], ["O", 0.9725, 0.5579, 0.7837], ["O", 0.6638, 0.8472, 0.9615], ["O", 0.2591, 0.5326, 0.845], ["O", 0.3199, 0.1539, 0.9618], ["O", 0.762, 0.914, 0.7296], ["Hf", 0.311, 0.9302, 0.8098], ["O", 0.3689, 0.3164, 0.8447], ["O", 0.3375, 0.6638, 0.9615], ["O", 0.0689, 0.1243, 0.7874], ["O", 0.3346, 0.5131, 0.7214], ["O", 0.2162, 0.4651, 0.7839], ["Mg", 0.2039, 0.1382, 0.8199], ["O", 0.9951, 0.9895, 0.6711], ["Mg", 0.7438, 0.2611, 0.8202], ["O", 0.815, 0.7107, 0.7785], ["O", 0.0954, 0.8792, 0.7866], ["O", 0.4917, 0.6704, 0.9062], ["O", 0.0102, 0.5083, 0.6703], ["Mg", 0.1717, 0.159, 0.9353], ["Mg", 0.3951, 0.5496, 0.8099], ["Mg", 0.6817, 0.6912, 0.8768], ["O", 0.073, 0.6693, 0.8444], ["Mg", 0.3106, 0.6441, 0.7554], ["Hf", 0.4883, 0.3079, 0.8816], ["Hf", 0.3568, 0.5082, 0.9321], ["O", 0.2451, 0.737, 0.79], ["Mg", 0.6777, 0.4851, 0.6921], ["O", 0.6853, 0.3475, 0.7828], ["O", 0.9878, 0.9969, 0.9609], ["Mg", 0.1542, 0.2904, 0.7547], ["O", 0.3373, 0.0138, 0.7215], ["O", 0.186, 0.974, 0.8456], ["Mg", 0.8309, 0.8142, 0.6965], ["Mg", 0.3277, 0.0014, 0.9343], ["O", 0.6684, 0.8173, 0.6699], ["O", 0.0114, 0.6742, 0.9054], ["O", 0.9211, 0.2975, 0.7949], ["Hf", 0.6703, 0.5129, 0.7561], ["O", 0.2688, 0.218, 0.7303], ["O", 0.1564, 0.9902, 0.9099], ["O", 0.008, 0.8362, 0.7254], ["O", 0.3233, 0.3346, 0.9058], ["Mg", 0.0944, 0.7341, 0.7566], ["Mg", 0.1539, 0.4928, 0.6971], ["Hf", 0.9926, 0.3459, 0.9343], ["Mg", 0.9513, 0.7048, 0.8117], ["O", 0.6568, 0.6324, 0.7202], ["O", 0.1643, 0.8421, 0.6717], ["O", 0.6023, 0.2732, 0.8489], ["O", 0.5027, 0.5027, 0.6701], ["O", 0.8094, 0.6454, 0.847], ["O", 0.4963, 0.0029, 0.9612], ["Mg", 0.2239, 0.3537, 0.866], ["Mg", 0.1662, 0.6725, 0.9342], ["O", 0.0184, 0.0808, 0.7282], ["O", 0.6702, 0.3359, 0.962], ["O", 0.5505, 0.3393, 0.7259], ["O", 0.8295, 0.1585, 0.6694], ["O", 0.9887, 0.1699, 0.912], ["Mg", 0.8925, 0.2149, 0.8725], ["Mg", 0.0452, 0.0016, 0.8751], ["O", 0.5037, 0.5006, 0.962], ["O", 0.3287, 0.1715, 0.6708], ["O", 0.4677, 0.8142, 0.7265], ["O", 0.4914, 0.1504, 0.9054], ["Hf", 0.9491, 0.9313, 0.7645], ["O", 0.3256, 0.8223, 0.9082], ["Mg", 0.5879, 0.9058, 0.8244], ["O", 0.1721, 0.492, 0.9122], ["Hf", 0.8613, 0.3662, 0.7558], ["O", 0.8396, 0.5135, 0.729], ["O", 0.4112, 0.8953, 0.8483], ["O", 0.0068, 0.3324, 0.7291], ["Hf", 0.8165, 0.9822, 0.9301], ["O", 0.5239, 0.0002, 0.7915], ["Hf", 0.5081, 0.678, 0.7004], ["Mg", 0.6538, 0.1773, 0.9354], ["Mg", 0.3922, 0.7104, 0.8698], ["O", 0.7782, 0.9406, 0.7927], ["O", 0.7341, 0.0932, 0.8442], ["Hf", 0.1651, 0.0308, 0.7039], ["O", 0.8377, 0.6603, 0.6704], ["O", 0.8403, 0.3305, 0.9061], ["O", 0.6643, 0.0124, 0.9099], ["O", 0.1642, 0.829, 0.9614], ["Hf", 0.093, 0.5132, 0.8141], ["Mg", 0.6797, 0.5043, 0.9422], ["Mg", 0.3292, 0.8423, 0.6979], ["O", 0.3634, 0.1369, 0.7952], ["Hf", 0.6138, 0.9272, 0.7595], ["O", 0.657, 0.3238, 0.6687], ["Mg", 0.5667, 0.0645, 0.8732], ["Mg", 0.4052, 0.1761, 0.7513], ["O", 0.0143, 0.5057, 0.9629], ["Mg", 0.9961, 0.8198, 0.9339], ["O", 0.658, 0.4941, 0.897], ["O", 0.836, 0.6737, 0.9615], ["O", 0.7293, 0.1469, 0.7395], ["O", 0.3437, 0.672, 0.6706], ["O", 0.1697, 0.3332, 0.9616]]}, "definitions": "The barrier for holes is the channel's valence edge less the insulator's, and that for electrons is the insulator's conduction edge less the channel's. By our own rule, the glass's valence edge passes over one filled level for every 20 anions, which in oxides usually puts it 0.2 to 0.7 eV under the highest, and with nitrogen can put it further. Its conduction edge passes over up to as many empty levels that are spread over fewer than ten atoms.", "run_times": ["r²SCAN and HSE06 on the channel's crystal (8 atoms): 8 s on 16 vCPUs (Intel Xeon).", "melt, quench and vibrations of the glass with PET-MAD, 6 runs (115 atoms): 2,476 to 5,601 s each on 4 vCPUs (AMD EPYC).", "r²SCAN relaxation of the glass in the DFT code, 6 runs (115 atoms): 113 to 581 s each on 16 vCPUs (AMD EPYC, Intel Xeon).", "levels of the glass in the DFT code, once with HSE06 and twice with dielectric-dependent PBE0, 6 runs (115 atoms): 352 to 670 s each on 16 vCPUs (AMD EPYC, Intel Xeon).", "melt and quench of the insulator on the channel with PET-MAD, 10 runs (288 atoms): 747 to 1,734 s each on 16 vCPUs (AMD EPYC, Intel Xeon).", "r²SCAN relaxation of the stack in the DFT code, 10 runs (384 atoms): 267 to 905 s each on 16 vCPUs (Intel Xeon)."]}